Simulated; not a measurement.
{"formula": "CsAgCo2Cl6", "space_group": "C2/c", "property": "orbital make-up of the electronic states", "method": {"name": "r²SCAN+U+rVV10 (U = 2.3 eV on Co), with Löwdin's projections of the states", "program": "our DFT code", "known_error": "In our tests on eleven compounds of Cr to Ni, VASP's U, which acts on other orbitals than our DFT code's, gave the d states 1 to 9 points more of the valence edge, in one made the lowest empty state another band's, and moved the d states' centre up by up to 0.4 eV and the anion's p down by up to 0.6 in the five where those were compared, while another choice of orbitals often changes a share by 10 to 60% of itself."}, "notes": ["Our DFT code projects the states on free atoms' orbitals, made orthogonal by Löwdin's method, and our own script averages over energy, so counts and shares are approximate.", "A shell's centre is the mean energy of the middle 80% of its filled states, over all its element's atoms, and its marks are the means around their 10% and 90% points. Its count includes its share of the bonds, so a formally empty shell has one too.", "Energies are from the valence-band top, and states are counted down to −12 eV, or −17 for Cs 5p and Cl 3p. A shell may have gaps between its marks, so its centre is a mean and needn't be a level. Weight in a distant band can pull a mark far out, and the centre too.", "The U lowers the filled states of the shell that it acts on and raises the empty ones, so these figures depend on its size.", "The shares of the highest filled and the lowest empty state are means over any states that are degenerate with them. Those within 0.3 eV can differ, since a flatter band nearby can outweigh that state.", "The rest of the states lies in shells that aren't named, such as most elements' outer s, or in no orbital, as between the atoms. Most metals' empty p shells aren't projected on, so their neighbours' counts and shares take in part of that weight.", "The empty d shell of Cs isn't projected on, so the other atoms' shares take in part of that weight.", "These states are calculated without spin–orbit coupling, which would split Cs 5p.", "The remaining notes are on the crystal's structure and ground state.", "In our tests on five chlorides and bromides, the gap in r²SCAN with a U was up to 1.5 eV too narrow.", "r²SCAN+U+rVV10 can choose the wrong magnetic order, or give one to a crystal that really has none."], "caution": "The crystal's structure or ground state is in some doubt; see the notes after the results.", "values": {"filled_shells": {"Cs 5p": {"electrons_per_atom": 6.0, "centre_eV": -7.02, "lower_mark_eV": -7.1, "upper_mark_eV": -6.4}, "Ag 4d": {"electrons_per_atom": 9.9, "centre_eV": -1.63, "lower_mark_eV": -3.2, "upper_mark_eV": -0.4}, "Co 3d": {"electrons_per_atom": 7.2, "centre_eV": -3.72, "lower_mark_eV": -5.6, "upper_mark_eV": -1.3}, "Cl 3p": {"electrons_per_atom": 5.6, "centre_eV": -2.75, "lower_mark_eV": -4.8, "upper_mark_eV": -1.1}}, "shares_within_0.3_eV_of_the_valence_band_top_percent": {"Cl 3p": 47, "Ag 4d": 46, "Co 3d": 6, "the rest": 1}, "shares_within_0.3_eV_of_the_conduction_band_bottom_percent": {"Co 3d": 83, "Cl 3p": 10, "the rest": 7}, "shares_of_the_highest_filled_state_percent": {"Cl 3p": 48, "Ag 4d": 45, "Co 3d": 7, "the rest": 1}, "shares_of_the_lowest_empty_state_percent": {"Co 3d": 81, "Cl 3p": 8, "the rest": 11}}, "structure": {"cell": {"a": 13.207, "b": 12.16, "c": 7.046, "beta": 106.33}, "sites": [["Cs", "4e", 0, 0.2029, 0.25], ["Ag", "4e", 0, 0.6097, 0.25], ["Co", "8f", 0.215, 0.0893, 0.7858], ["Cl", "8f", 0.1102, 0.4343, 0.1292], ["Cl", "8f", 0.1354, 0.0233, 0.0168], ["Cl", "8f", 0.1649, 0.2649, 0.7141]], "relaxed_in": "r²SCAN+U+rVV10 (U = 2.3 eV on Co)", "starting_structure": "a calculated one from the Alexandria database"}, "ground_state": {"method": "r²SCAN+U+rVV10", "program": "our DFT code", "energy_above_hull_meV_per_atom": 60, "magnetic_order": "antiferromagnetic"}, "notes_on_the_results": {"notes": ["The highest energy at which Cs 5p holds most of the states is −6.90 eV, and the next band begins 1.10 eV above that.", "The remaining notes are on the crystal's structure and ground state.", "The electrons with a U may settle in several states, and this is the lowest that a search found in this cell."]}, "run_times": {"this_property": ["Our DFT code, r²SCAN+U+rVV10 single point with density of states (20 atoms, 36 k-points, 392-point k-mesh for the density of states, spin-polarised): 4.4 min on 16 vCPUs (Intel Xeon)."]}}